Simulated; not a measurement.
{"series": "one dangling bond's passivants (at H158, a dangling bond on N, backed by two Si and one Ga) in a stack of Si₃N₄ on the polar faces of GaN, by the passivant", "what_changes": "the passivant", "about": "These values are gathered from the members' own records, and the series may have further members that aren't given here. A pair of members is compared in the methods that have both. The methods disagree on it if two put it in opposite orders, each by more than any stated margin, and it's otherwise too close to tell if one is within that margin. Signs are counted likewise. A percentage is null where the mean size is within the margin. Agreement between methods doesn't show that they're right.", "quantities": [{"quantity": "the binding energy against the free atoms or radicals, in eV, with the Fermi level at mid-gap in GaN", "methods_and_checks": ["Plane-wave PAW DFT, with waves that fade out about a cutoff of 510 eV and end at 561, the one k-point (¼, ¼, ¼) and 0.01 eV of Gaussian smearing. The meta-GGA r²SCAN and the screened hybrid HSE06 each relaxed all the atoms, at a fixed lattice. The learned potential PET-MAD proposed the forms. Each defect is in its lowest held charge, and a group such as OH is whole unless a note says otherwise. A layer's band edges are calculated apart, in the same functional on a k-mesh, and lined up by the potential at its inner atoms. They are the bulk material's, and lack a thin layer's confinement, though a monolayer's are those of the lone sheet. A crystal's have r²SCAN's shift from spin–orbit coupling, which nothing else has, and a glass's lie in the tails of its bands. Against 10 measured activation energies of H₂'s reaction with dangling bonds and of the H's loss, with zero-point terms, HSE06 was 0.35 eV off on average (16% of their size). That missed our marks, but beat predicting no change between like cases. The others' mean misses were: HISS 0.36 eV (17%), r²SCAN 0.39 eV (18%). At the Si and Ge of a channel, its barriers counted from H₂ in the gas were on average 0.33 eV too low (21%), and its energies to free an H atom 0.48 eV too high (18%). Some of the measured barriers count from H₂ dissolved in the oxide, which could move that first error by 0.1 eV (6%) either way. Those are all in Si, SiGe, SiC or SiO₂, and no other material's, passivant's or step's energy was checked. r²SCAN's anharmonic X–H stretches were on average 2.6% from 12 measured ones, some of them on free surfaces. That failed our check, as it did no better between like cases than predicting no change. Against 10 measured levels of dangling bonds at Si and SiC under SiO₂, HSE06 was 0.58 eV off on average (28% of the gap). That failed our check, as it did no better between like cases than predicting no change. On Si its +1/0 levels were on average 0.31 eV too low (28%), and its 0/−1 levels 0.13 eV too high (12%). On SiC those of a C adatom over a second-layer C, which may not be the measured centre, were 2.01 eV too high (62%). On the hollow site, which was tried afterwards, its +1/0 level was 0.43 eV too low (13%), and its 0/−1 level 0.92 eV too high (28%). Against 46 measured levels of main-group defects in bulk crystals, placed in the middle of such stacks' channels, HSE06 gave a value for 43, and was 0.13 eV off on average (7% of the gap). That missed our marks, but beat predicting no change between like cases. Against 24 measured levels of transition metals placed likewise, HSE06 was 0.18 eV off on average (13% of the gap). That passed our check. Against 9 measured levels in insulators, which are less surely assigned, HSE06 gave a value for 7, and was 0.54 eV off on average (8% of the insulator's calculated gap), mostly too low. That missed our marks, but beat predicting no change between like cases. Against 36 measured valence offsets at insulators, HSE06 was 0.73 eV off on average (36% of their size), mostly too low. That missed our marks, but beat predicting no change between like cases. HSE06's isotropic hyperfine couplings were a median of 22% from 9 measured ones. That missed our marks, but beat predicting no change between like cases. For Si₃N₄ on the polar faces of GaN, the HSE06 barrier for holes from amorphous Si₃N₄ into GaN, at its (0001) face, is 0.10 eV (23%) over the median of 4 laboratories' measurements, which span 1.6 eV. For Si₃N₄ on the polar faces of GaN, the HSE06 barrier for holes from GaN into amorphous Si₃N₄, at its (000-1) face, is 0.51 eV (11% of the latter layer's calculated gap) under the median of 2 laboratories' measurements. At the nitride's K centre (a dangling bond on Si with three N behind it), HSE06 had the neutral's spin on that Si, as measured, at 6 of 6 sites, and the measured negative U at 2 of 6 sites (with no value at 1). The mean of its two levels was 1.22 eV too low (27% of the gap). This is no independent check. "], "members": [{"member": "F", "note": "At mid-gap HSE06 has the charge −1 when bare, and 0 with the passivant. The stack was built round an H atom at this site, so a larger passivant may have less room than one that was there as the insulator grew. ", "HSE06": 1.22, "HISS": 1.07, "r²SCAN": 1.28}, {"member": "H", "note": "At mid-gap HSE06 has the charge −1 when bare, and 0 with the passivant. ", "HSE06": 3.8, "HISS": 3.81, "r²SCAN": 3.66}], "agreement": {"margin": 0.05, "all methods": {"on_each_member's_sign": {"agree": 2, "disagree": 0}, "on_each_pair's_order": {"agree": 1, "disagree": 0}}, "HISS against HSE06": {"on_each_member's_sign": {"agree": 2, "disagree": 0}, "on_each_pair's_order": {"agree": 1, "disagree": 0}, "mean_difference": -0.07, "mean_absolute_difference_as_percent_of_the_mean_size": 3.2, "mean_absolute_difference_in_changes_between_members_as_percent_of_their_mean_size": 6.2}, "r²SCAN against HSE06": {"on_each_member's_sign": {"agree": 2, "disagree": 0}, "on_each_pair's_order": {"agree": 1, "disagree": 0}, "mean_difference": -0.04, "mean_absolute_difference_as_percent_of_the_mean_size": 4.0, "mean_absolute_difference_in_changes_between_members_as_percent_of_their_mean_size": 7.8}}}, {"quantity": "the energy that passivation takes up, in eV, with atoms exchanged with their elements and the Fermi level at mid-gap in GaN", "methods_and_checks": ["Plane-wave PAW DFT, with waves that fade out about a cutoff of 510 eV and end at 561, the one k-point (¼, ¼, ¼) and 0.01 eV of Gaussian smearing. The meta-GGA r²SCAN and the screened hybrid HSE06 each relaxed all the atoms, at a fixed lattice. The learned potential PET-MAD proposed the forms. Each defect is in its lowest held charge, and a group such as OH is whole unless a note says otherwise. A layer's band edges are calculated apart, in the same functional on a k-mesh, and lined up by the potential at its inner atoms. They are the bulk material's, and lack a thin layer's confinement, though a monolayer's are those of the lone sheet. A crystal's have r²SCAN's shift from spin–orbit coupling, which nothing else has, and a glass's lie in the tails of its bands. Against 10 measured activation energies of H₂'s reaction with dangling bonds and of the H's loss, with zero-point terms, HSE06 was 0.35 eV off on average (16% of their size). That missed our marks, but beat predicting no change between like cases. The others' mean misses were: HISS 0.36 eV (17%), r²SCAN 0.39 eV (18%). At the Si and Ge of a channel, its barriers counted from H₂ in the gas were on average 0.33 eV too low (21%), and its energies to free an H atom 0.48 eV too high (18%). Some of the measured barriers count from H₂ dissolved in the oxide, which could move that first error by 0.1 eV (6%) either way. Those are all in Si, SiGe, SiC or SiO₂, and no other material's, passivant's or step's energy was checked. r²SCAN's anharmonic X–H stretches were on average 2.6% from 12 measured ones, some of them on free surfaces. That failed our check, as it did no better between like cases than predicting no change. Against 10 measured levels of dangling bonds at Si and SiC under SiO₂, HSE06 was 0.58 eV off on average (28% of the gap). That failed our check, as it did no better between like cases than predicting no change. On Si its +1/0 levels were on average 0.31 eV too low (28%), and its 0/−1 levels 0.13 eV too high (12%). On SiC those of a C adatom over a second-layer C, which may not be the measured centre, were 2.01 eV too high (62%). On the hollow site, which was tried afterwards, its +1/0 level was 0.43 eV too low (13%), and its 0/−1 level 0.92 eV too high (28%). Against 46 measured levels of main-group defects in bulk crystals, placed in the middle of such stacks' channels, HSE06 gave a value for 43, and was 0.13 eV off on average (7% of the gap). That missed our marks, but beat predicting no change between like cases. Against 24 measured levels of transition metals placed likewise, HSE06 was 0.18 eV off on average (13% of the gap). That passed our check. Against 9 measured levels in insulators, which are less surely assigned, HSE06 gave a value for 7, and was 0.54 eV off on average (8% of the insulator's calculated gap), mostly too low. That missed our marks, but beat predicting no change between like cases. Against 36 measured valence offsets at insulators, HSE06 was 0.73 eV off on average (36% of their size), mostly too low. That missed our marks, but beat predicting no change between like cases. HSE06's isotropic hyperfine couplings were a median of 22% from 9 measured ones. That missed our marks, but beat predicting no change between like cases. For Si₃N₄ on the polar faces of GaN, the HSE06 barrier for holes from amorphous Si₃N₄ into GaN, at its (0001) face, is 0.10 eV (23%) over the median of 4 laboratories' measurements, which span 1.6 eV. For Si₃N₄ on the polar faces of GaN, the HSE06 barrier for holes from GaN into amorphous Si₃N₄, at its (000-1) face, is 0.51 eV (11% of the latter layer's calculated gap) under the median of 2 laboratories' measurements. At the nitride's K centre (a dangling bond on Si with three N behind it), HSE06 had the neutral's spin on that Si, as measured, at 6 of 6 sites, and the measured negative U at 2 of 6 sites (with no value at 1). The mean of its two levels was 1.22 eV too low (27% of the gap). This is no independent check. "], "members": [{"member": "F", "note": "At mid-gap HSE06 has the charge −1 when bare, and 0 with the passivant. The stack was built round an H atom at this site, so a larger passivant may have less room than one that was there as the insulator grew. ", "HSE06": -0.44, "HISS": -0.42, "r²SCAN": -0.42}, {"member": "H", "note": "At mid-gap HSE06 has the charge −1 when bare, and 0 with the passivant. ", "HSE06": -1.54, "HISS": -1.55, "r²SCAN": -1.33}, {"member": "O in place of the N", "note": "At mid-gap HSE06 has the charge −1 when bare, and 0 with the passivant. With the passivant: In HSE06's charge +1 and 0 one of the stack's own H atoms has left its bond (Ga137–H160), which makes another defect. Its energy and levels include that reaction. ", "HSE06": -3.19, "HISS": -3.29, "r²SCAN": -3.01}, {"member": "S in place of the N", "note": "At mid-gap HSE06 has the charge −1 when bare, and 0 with the passivant. ", "HSE06": -1.07, "HISS": -1.16, "r²SCAN": -0.78}, {"member": "Se in place of the N", "note": "At mid-gap HSE06 has the charge −1 when bare, and 0 with the passivant. ", "HSE06": -0.44, "HISS": -0.52, "r²SCAN": -0.11}], "agreement": {"margin": 0.05, "all methods": {"on_each_member's_sign": {"agree": 5, "disagree": 0}, "on_each_pair's_order": {"agree": 9, "disagree": 1}}, "HISS against HSE06": {"on_each_member's_sign": {"agree": 5, "disagree": 0}, "on_each_pair's_order": {"agree": 9, "disagree": 0, "too_close_to_tell": 1}, "mean_difference": -0.052, "mean_absolute_difference_as_percent_of_the_mean_size": 4.5, "mean_absolute_difference_in_changes_between_members_as_percent_of_their_mean_size": 4.8}, "r²SCAN against HSE06": {"on_each_member's_sign": {"agree": 5, "disagree": 0}, "on_each_pair's_order": {"agree": 9, "disagree": 0, "too_close_to_tell": 1}, "mean_difference": 0.206, "mean_absolute_difference_as_percent_of_the_mean_size": 15.4, "mean_absolute_difference_in_changes_between_members_as_percent_of_their_mean_size": 11.1}}}]}